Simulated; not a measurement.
{"step": "N2H4* → NH2NH* + H*", "covered_by": "NH*, 10 in the cell, or 9.8 a nm²", "face": "Ru(0001)", "about": "Part of a network of reactions for the thermal atomic layer deposition of Ru on itself. The slab was cut from the crystal at rev-vdW-DF2's lattice (a = 2.711, c = 4.276 Å), and is 6.4 Å thick, with its lowest 50% of atoms held. In rev-vdW-DF2's tests of this slab with Cl, CO and an adatom, a finer k-mesh than the energies' moved an energy of adsorption by up to 0.01 eV (0.5%), a wider cell (where the site was the same) by 0.01 eV (0.6%), and more held layers by 0.07 eV (3.3%), where the percentages are of those energies' mean size.", "method": "Plane-wave PAW DFT in our DFT code. rev-vdW-DF2 made the structures and vibrations, from starts that learned potentials proposed, and r²SCAN+rVV10, optB88-vdW and RPBE are single points on those structures. optB88-vdW is close kin to rev-vdW-DF2, so their agreement shows little. RPBE has no dispersion, so it binds large fragments too weakly, to the slab and to each other. A star marks what is adsorbed. Energies are electronic, with no zero-point energy unless they say so. PET-MAD ran with D3 dispersion. The slab is Ru64, with its lowest 32 atoms held, in a cell of 1.02 nm² by 22.5 Å, with a dipole correction. Its k-mesh is 2×2 shifted for structures and 3×3 shifted for energies, which are extrapolated from a Gaussian smearing of 0.2 eV. Each energy had a search for lower electronic states. rev-vdW-DF2's also tested for a magnet, and the other methods have spin only where it found one. In a bond or a structure the slab's atoms are marked (s) and the layer's (l), and z is from the slab's highest atom under the layer alone. Atoms count as bonded within 1.22 times the sum of their covalent radii plus 0.1 Å, and hollows of different stacking aren't told apart. Wavenumbers are with the slab held still, so by the reduced mass the stretch of a bond to one of its atoms is too low, by up to about half where that atom is much the lighter. The layer is held still too, so the stretch of a heavy atom's bond to one of its light atoms can be several times too low. The layer's copies are spectators, and whatever the equation names is added to them. Every structure has that same count, which stay whole on the slab but are arranged anew, and its energy is taken against the layer alone, as its own search arranged it, which needn't be the lowest way. What is added can squeeze the spectators into the rest of a small cell, which can cost more than on a wide face at this coverage. Only a metal atom that is added, bare or in a complex, may bond to spectators, and not if one of its ligands is their like. Any other bond to one counts as another species, and so as another step. Whether such a layer would form, or last at a process's temperature, isn't tested here. Each reactant and product is at its lowest found, in a cell of its own with the whole layer.", "the_layer_alone_in_rev-vdW-DF2": {"copies_by_their_bonds": {"N to 3 Ru": 10}}, "search": "The learned potential PET-MAD began 18 scans and 40 guesses with the bonds half made, tried tops in 64 further arrangements of the spectators, and refined the lowest. DFT tried 3 of its lowest paths, and a lower one may exist. Moves between sites, of the spectators too, are taken to be faster than the step.", "known_errors": ["Against 15 barriers of small molecules on Ru, Rh, Ir and NiAl, derived from measurements (three are those of functionals that match molecular beams, one of them RPBE), the mean absolute error was 0.41 eV (46% of the mean size) in rev-vdW-DF2, 0.50 (55%) in r²SCAN+rVV10, 0.35 (39%) in optB88-vdW and 0.16 (18%) in RPBE. On average rev-vdW-DF2 put the 7 from the gas 0.56 eV (77%) too low, the 5 splittings on the surface 0.29 eV (31%) too low and the 3 recombinations 0.28 eV (22%) too high. In rev-vdW-DF2, 29 differences between them of over 0.2 eV (0.87 on average) were 58% off, and 86% had the right sign. So rev-vdW-DF2 missed our pass mark (0.2 eV and 25%, with differences under 50% off and 85% right in sign). RPBE met it. Trends between faces are barely tested. No measured case had a halogen, a precursor or a large ligand, or was on Mo or a silicide.", "That check is of clean faces. Among spectators only two values were checked, water's binding among O on Ru and CO's barrier to burning among O on Rh (with 0.44 of a layer, against the measured 0.5), and the mean absolute error was 0.18 eV (20% of the mean size) in rev-vdW-DF2, 0.33 (37%) in r²SCAN+rVV10, 0.18 (21%) in optB88-vdW and 0.27 (30%) in RPBE. These are too few for a pass.", "A lower arrangement may exist. A fragment that is no step's reactant has seldom had such a start.", "Of 161 random states and tops on covered faces, a search twice as long from another seed found one lower by over 0.1 eV for 29 (18%), by 1.12 eV at most, and only a higher one for 25. It found one for 1 of the 2 that had none.", "In 14 random cases with no spin in the narrower cells, VASP's r²SCAN+rVV10 gave the saddles' heights over their two ends within 0.008 eV of this program's on average (1.0% of their mean size), and 0.04 eV at worst."], "outcome": "The top is a saddle that was converged on DFT's forces, with a negative curvature along its mode. DFT relaxations from its two sides gave the structures before and after it. Those could stop at 0.05 eV/Å, so either may be a shelf and no true minimum.", "top_above_the_reactants_eV": {"covered": {"rev-vdW-DF2": 1.11, "r²SCAN+rVV10": 1.23, "optB88-vdW": 1.15, "RPBE": 1.14, "range": "0.12 eV, 10% of their mean size (0.12 eV without RPBE)"}, "clean": {"rev-vdW-DF2": 0.86, "r²SCAN+rVV10": 0.93, "optB88-vdW": 0.9, "RPBE": 0.92}}, "top_above_the_free_molecule_eV": {"covered": {"rev-vdW-DF2": 0.37, "r²SCAN+rVV10": 0.25, "optB88-vdW": 0.39, "RPBE": 1.41, "range": "1.16 eV, 192% of their mean size (0.14 eV without RPBE)", "signs": "agree"}, "clean": {"rev-vdW-DF2": -0.87, "r²SCAN+rVV10": -0.98, "optB88-vdW": -0.78, "RPBE": 0.13}}, "top_above_the_products_eV": {"covered": {"rev-vdW-DF2": 0.67, "r²SCAN+rVV10": 0.87, "optB88-vdW": 0.63, "RPBE": 0.38, "range": "0.49 eV, 77% of their mean size (0.24 eV without RPBE)"}, "clean": {"rev-vdW-DF2": 1.6, "r²SCAN+rVV10": 1.74, "optB88-vdW": 1.58, "RPBE": 1.53}}, "reaction_energy_eV": {"covered": {"rev-vdW-DF2": 0.44, "r²SCAN+rVV10": 0.36, "optB88-vdW": 0.52, "RPBE": 0.76, "range": "0.40 eV, 77% of their mean size (0.16 eV without RPBE)", "signs": "agree"}, "clean": {"rev-vdW-DF2": -0.74, "r²SCAN+rVV10": -0.81, "optB88-vdW": -0.68, "RPBE": -0.61}}, "rise_of_the_top_from_the_clean_face_eV": {"rev-vdW-DF2": 1.24, "r²SCAN+rVV10": 1.24, "optB88-vdW": 1.17, "RPBE": 1.28, "range": "0.11 eV, 9% of their mean size (0.07 eV without RPBE)", "signs": "agree"}, "rates": {"about": "By transition-state theory, at kT/h over the highest in free energy of the top and the two sides, with no tunnelling, diffusion or count of equivalent paths. Where two fragments meet, a constant is per site, and is to be multiplied by both coverages. The adsorbate's atoms vibrate harmonically on a rigid slab, with imaginary modes and those under 50 cm⁻¹ raised to that, which understates the entropy of what is loosely bound. They leave out the layer's own vibrations and the entropy of its arrangements.", "°C": [200, 300, 400], "forward": {"rev-vdW-DF2_zero_point_change_to_the_top_eV": -0.26, "rev-vdW-DF2_prefactor_over_the_top_at_300_°C_per_s": "8.7e+12", "log10_rate_constant_per_s": {"rev-vdW-DF2": [3.9, 5.5, 6.7], "r²SCAN+rVV10": [2.5, 4.4, 5.8], "optB88-vdW": [3.4, 5.1, 6.4], "RPBE": [3.5, 5.2, 6.4], "range": [1.4, 1.1, 0.9], "range_without_RPBE": [1.4, 1.1, 0.9]}}, "backward": {"rev-vdW-DF2_zero_point_change_to_the_top_eV": -0.12, "rev-vdW-DF2_prefactor_over_the_top_at_300_°C_per_s": "4.6e+13", "log10_rate_constant_per_s": {"rev-vdW-DF2": [7.6, 8.8, 9.6], "r²SCAN+rVV10": [5.5, 7.0, 8.1], "optB88-vdW": [8.1, 9.2, 9.9], "RPBE": [10.7, 11.3, 11.8], "range": [5.2, 4.3, 3.7], "range_without_RPBE": [2.6, 2.2, 1.8]}}, "from_the_gas": {"about": "Of an ideal gas that is trapped at every collision, and then either leaves or takes this step, on 15 sites a nm². It assumes a free way to where the path begins, which may be a ready hole in the layer, so the real chance may be orders of magnitude lower.", "collisions_per_site_and_s_at_10_Pa": [14000.0, 13000.0, 12000.0], "log10_chance_per_collision_if_the_way_in_is_free": {"rev-vdW-DF2": [-5.8, -5.3, -4.9], "r²SCAN+rVV10": [-4.6, -4.3, -4.1], "optB88-vdW": [-6.1, -5.6, -5.2], "RPBE": [-17.0, -14.5, -12.8], "range": [12.4, 10.2, 8.7], "range_without_RPBE": [1.5, 1.3, 1.1]}}}, "in_rev-vdW-DF2": {"apart": {"N2H4*": "N to 1 Ru", "H*": "H to 3 Ru", "NH2NH*": "N to 1 Ru (×2)"}, "along_the_path": {"before": {"eV_against_the_top_on_the_structures_mesh": -1.1, "parting_N4–H5_Å": 1.03, "bonded": "N to 1 Ru"}, "top": {"eV_against_the_top_on_the_structures_mesh": 0.0, "parting_N4–H5_Å": 1.57, "bonded": "N to 1 Ru; H to 1 Ru"}, "after": {"eV_against_the_top_on_the_structures_mesh": -0.29, "parting_N4–H5_Å": 2.31, "bonded": "N to 1 Ru; H to 2 Ru"}}, "at_the_top": {"bonds_to_the_slab_Å": {"N4–Ru(s)": [2.12], "H5–Ru(s)": [1.96]}, "own_bonds_Å": {"N1–H2": 1.03, "N1–H3": 1.03, "N1–N4": 1.44, "N4–H6": 1.02}, "bader_charge_e": -0.32, "bader_charges_e": {"N1": -0.68, "H2": 0.3, "H3": 0.35, "N4": -0.68, "H5": 0.05, "H6": 0.33}, "work_function_eV": {"the_layer_alone": 2.71, "with_it": 2.82}, "wavenumbers_cm-1": "1072i 130 142 215 258 274 356 522 628 850 908 1069 1214 1332 1569 3232 3312 3374", "to_the_nearest_spectators_Å": ["H6–N(l) 2.42", "H6–N(l) 2.51", "N1–H(l) 2.67"], "structure_Å": "N1 0.00 0.00 2.79; H2 0.76 0.02 3.48; H3 0.14 -0.84 2.21; N4 0.17 1.12 1.90; H5 1.38 1.74 1.10; H6 -0.45 1.87 2.22; Ru(s) 0.02 0.95 -0.20; Ru(s) 1.42 3.30 -0.10; N(l) -2.58 2.47 1.24; N(l) 0.02 4.06 1.09; H(l) -2.53 -0.51 2.10"}}, "notes": ["In RPBE the reactant lies above the free molecule at this structure, so barriers and rates from that state mean little there."], "run_times": ["a search for a fragment's layers with the learned potential PET-MAD (104 atoms): 1,012 s on 16 vCPUs (AMD EPYC).", "anneals by molecular dynamics, and relaxations with a learned potential, and not DFT (84 atoms): 112 s on one shared H100.", "relaxations with a learned potential, and not DFT (84 atoms): 1 s on one shared H100.", "rev-vdW-DF2 relaxation of a slab in our DFT code, 5 runs (84 atoms): 34 to 59 s each on 16 vCPUs (AMD EPYC, Intel Xeon).", "rev-vdW-DF2 single point on a slab in our DFT code, with a search for lower electronic states, 3 runs (84 to 90 atoms): 15 to 304 s each on 16 vCPUs (AMD EPYC).", "a search for a fragment's poses with the learned potential PET-MAD (70 atoms): 143 s on 16 vCPUs (AMD EPYC).", "a search for a step's saddles with the learned potential PET-MAD, 2 runs (70 to 90 atoms): 961 to 1,416 s each on 16 vCPUs (AMD EPYC, Intel Xeon).", "a search for a fragment's poses among spectators with the learned potential PET-MAD (90 atoms): 495 s on 16 vCPUs (Intel Xeon).", "rev-vdW-DF2 search for a saddle and its ends in our DFT code, with the learned potential PET-MAD choosing the steps (90 atoms): 799 s on 16 vCPUs (Intel Xeon).", "r²SCAN+rVV10 single point on a slab in our DFT code, with a search for lower electronic states, 2 runs (84 to 90 atoms): 114 to 260 s each on 16 vCPUs (AMD EPYC, Intel Xeon).", "optB88-vdW single point on a slab in our DFT code, with a search for lower electronic states, 2 runs (84 to 90 atoms): 36 to 87 s each on 16 vCPUs (AMD EPYC).", "RPBE single point on a slab in our DFT code, with a search for lower electronic states, 2 runs (84 to 90 atoms): 31 to 42 s each on 16 vCPUs (AMD EPYC).", "rev-vdW-DF2 force constants of an adsorbate by finite differences in our DFT code (90 atoms): 467 s on 16 vCPUs (AMD EPYC)."]}